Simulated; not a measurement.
{"material": "amorphous SiO₂/largely crystalline HfO₂ with an oxide layer of 50% Be and 50% Nb", "family": "dipole layers between amorphous silica and largely crystalline hafnia", "design": {"dopant": "Nb", "codopant": "Be", "share": 50}, "added_cations_1e14_per_cm2": {"Be": 3.63, "Nb": 3.63}, "method": "Learned potentials made this structure. NEP89 quenched the two films, and PET-MAD relaxed them, and then, with every mass set to 25 u, melted the middle of the stack at 5000 K, held it at 3200 K for 4.5 ps, cooled it to 1400 K in 9 ps and then to 100 K, and relaxed it. r²SCAN at 500 eV (PAW, Γ point, dipole correction) then relaxed it for up to 12 steps, towards 0.12 eV/Å. Atoms tagged 0 stayed where the potentials put them, and those tagged 2 moved as one body. The undoped stacks' and crystalline oxides' values were calculated beforehand in the DFT code, with the same PAW files. A threshold shift is the vacuum step of a blank, which is the same stack with a layer of HfO₂, less this stack's.", "check_against_measurements": "This method missed its check: for six elements, differences between mean shifts were 0.32 V off, where 0.25 was allowed and predicting no change gives 0.44. That supports a large change's direction, and not its size. The other quantities are unchecked. No measured shift was compared for Be. No measured shift was compared for Nb.", "limits": "There is no silicon channel, gate metal or fixed charge, and the layer was put at the interface by hand. The potentials have no explicit long-range electrostatics. PET-MAD's energies favour large dipoles more than r²SCAN's do, so it probably exaggerates differences between layers. The slab's free faces can set its gap. The melt's height is fixed by an assumed volume for each oxide, which the added thickness mostly repeats.", "note": "This is one small glass. Its step scatters from glass to glass by 0.6 to 1.2 V, depending on the layer, so only the mean of many is a prediction. A state's shares are as the DFT code divides it among the atoms, and another division would give other shares.", "zero_of_the_shifts": "The blank only adds HfO₂ to HfO₂, which should shift nothing, yet its vacuum step lies 0.26 ± 0.05 V from that of the stack with no layer, for an unknown cause. So the zero of these shifts is unsure by about that much, and those from the blank were mostly more negative than the measured ones. This layer's mean shift is negative from the blank and positive from the stack with no layer, so the calculation doesn't show which way it moves a threshold.", "threshold_shift_of_all_cells_V": {"mean": -0.103, "standard_error": 0.074, "cells": 126, "mean_from_the_stack_with_no_layer": 0.166}, "r2SCAN": {"vacuum_step_hafnia_less_silica_eV": -0.401, "slab_gap_eV": 3.791, "highest_filled_state_shares": {"Si": 0.0, "O": 0.94, "Hf": 0.03, "Nb": 0.01, "Be": 0.02}, "lowest_empty_state_shares": {"Si": 0.02, "O": 0.31, "Hf": 0.03, "Nb": 0.64, "Be": 0.0}, "threshold_shift_V": -1.215, "largest_force_left_eV_per_angstrom": 0.074, "dopants": {"Be": {"effective_coordination_number": 3.47, "oxygen_bond_angstrom": 1.605, "share_of_its_oxygens_on_Si": 0.31, "share_of_its_oxygens_on_Hf": 0.54}, "Nb": {"effective_coordination_number": 4.59, "oxygen_bond_angstrom": 1.912, "share_of_its_oxygens_on_Si": 0.28, "share_of_its_oxygens_on_Hf": 0.44}}, "Si_O_Si_bridges": 42, "oxygens_on_one_Si": 11, "O_O_bonds": 0}, "structure_from_the_learned_potentials": {"cell_angstrom": [10.5, 10.5, 29.0], "elements": "Si O Si O O O O O O Si O O O O Si Si O Si O Si O O O O Si O Si Si O O Si O O Si Si Si O O O Si O Si O O O Si Si Si Si O O O O O O O O O O O Si Si O O Si O O Si O O O O Hf O O O O O O O O O O O Hf Hf Hf O Hf O O O O O Hf Hf O O Hf O Hf O O O Hf O O O O Hf Hf O O Hf O O O O Hf Hf O O Hf Hf O O Hf O O Hf O O O Hf Hf O O O Hf O Hf O Hf O O O Nb O O Be O Nb O O Be O Be O Be Nb Nb O O O O O", "tags": "1110101011001010111000011000011000001001101011011110011011100010000111001111212221121112122211122121222212112221222121112112111221111221122122221111111111111111111111", "positions_angstrom": [[2.982, 8.104, 11.877], [0.06, 1.173, 10.743], [9.339, 10.026, 14.681], [9.895, 1.526, 6.355], [5.831, 3.175, 12.419], [2.95, 8.216, 5.633], [3.758, 6.748, 12.315], [3.954, 6.67, 9.058], [4.944, 0.762, 11.668], [4.87, 10.087, 12.791], [7.539, 0.433, 5.586], [5.524, 9.154, 5.558], [1.42, 7.656, 11.891], [8.316, 4.594, 7.998], [6.9, 8.822, 10.977], [4.426, 3.384, 8.881], [2.626, 6.85, 14.909], [7.239, 4.484, 9.176], [1.982, 2.521, 15.248], [0.412, 2.685, 6.898], [1.203, 8.597, 7.544], [1.874, 0.763, 8.522], [1.94, 2.366, 6.482], [7.437, 5.892, 9.926], [8.252, 6.206, 11.3], [10.326, 4.081, 6.333], [7.068, 9.426, 6.028], [8.041, 10.284, 8.628], [0.317, 2.795, 8.527], [5.875, 8.225, 9.881], [1.995, 2.851, 13.655], [9.375, 7.399, 7.578], [2.1, 6.208, 7.127], [9.219, 7.242, 5.961], [4.06, 9.236, 6.287], [2.875, 1.327, 7.332], [0.602, 2.473, 13.029], [3.12, 4.274, 8.552], [8.546, 5.795, 5.636], [7.351, 3.532, 11.94], [3.436, 9.313, 12.867], [1.636, 7.568, 6.354], [7.988, 7.767, 11.527], [5.764, 4.244, 8.527], [7.506, 3.342, 10.324], [4.556, 2.313, 11.872], [8.265, 1.59, 6.463], [4.394, 8.185, 9.282], [0.587, 6.907, 10.725], [4.258, 2.964, 10.424], [7.651, 10.046, 10.172], [0.289, 7.352, 5.428], [3.415, 0.221, 6.288], [9.863, 5.994, 11.254], [3.345, 8.719, 10.397], [9.588, 9.929, 8.292], [7.644, 5.108, 12.343], [2.429, 4.436, 13.522], [6.084, 9.144, 12.316], [7.849, 1.303, 8.042], [10.303, 8.498, 8.342], [2.657, 5.803, 8.602], [1.507, 6.007, 9.731], [7.112, 9.356, 7.66], [8.732, 4.411, 6.454], [4.313, 8.902, 7.839], [8.168, 8.371, 5.427], [0.691, 1.478, 9.391], [9.333, 0.362, 13.35], [10.45, 8.121, 9.87], [4.19, 2.051, 7.978], [7.878, 3.098, 5.962], [0.625, 1.877, 16.51], [4.622, 10.493, 16.861], [0.604, 2.784, 18.355], [2.62, 8.736, 16.758], [0.831, 4.276, 23.572], [4.461, 0.816, 19.575], [4.332, 4.276, 23.572], [0.832, 9.525, 23.573], [9.584, 1.867, 21.563], [7.194, 4.712, 16.195], [0.802, 6.062, 19.96], [7.832, 9.524, 23.572], [8.014, 9.846, 18.248], [4.127, 4.913, 18.018], [5.985, 7.558, 19.499], [4.334, 9.525, 23.573], [2.502, 7.301, 19.482], [6.083, 9.842, 21.753], [6.081, 1.869, 21.563], [9.584, 9.842, 21.752], [7.978, 8.4, 19.7], [4.36, 5.117, 16.005], [8.258, 3.677, 14.828], [2.582, 8.374, 23.144], [4.329, 7.085, 23.51], [7.585, 7.372, 15.939], [9.583, 3.125, 23.145], [9.712, 0.54, 17.957], [4.333, 5.71, 22.042], [7.835, 4.275, 23.573], [7.835, 7.083, 23.513], [4.334, 1.835, 23.52], [9.633, 7.154, 19.33], [2.582, 4.594, 21.754], [6.797, 1.104, 17.671], [0.129, 10.492, 15.63], [9.584, 4.589, 21.75], [6.083, 3.124, 23.146], [9.584, 8.374, 23.144], [7.879, 0.647, 19.928], [0.833, 7.083, 23.517], [4.334, 0.463, 22.047], [2.577, 7.12, 21.559], [4.097, 8.61, 19.363], [0.834, 1.834, 23.519], [3.14, 3.356, 18.611], [7.573, 4.793, 18.21], [0.791, 9.366, 17.322], [2.584, 1.872, 21.565], [9.414, 2.7, 15.941], [9.72, 1.868, 19.445], [2.583, 3.126, 23.148], [1.929, 0.622, 17.612], [0.875, 8.501, 19.17], [2.498, 1.656, 19.226], [6.084, 4.592, 21.755], [6.084, 7.118, 21.561], [6.289, 1.99, 19.381], [7.777, 5.922, 19.904], [0.856, 0.786, 20.056], [8.141, 3.142, 19.22], [7.834, 0.46, 22.046], [0.832, 5.712, 22.043], [5.228, 0.097, 14.266], [4.281, 6.002, 19.887], [7.833, 1.833, 23.515], [0.834, 0.462, 22.046], [9.219, 5.922, 17.712], [7.835, 5.709, 22.044], [9.586, 7.117, 21.561], [6.083, 8.375, 23.143], [2.584, 9.846, 21.756], [0.678, 7.381, 16.446], [5.772, 3.715, 18.587], [5.943, 6.502, 15.797], [4.937, 8.022, 15.851], [6.127, 9.188, 18.303], [4.006, 9.173, 16.326], [9.418, 5.395, 14.808], [6.231, 0.676, 15.791], [5.625, 5.977, 14.027], [9.498, 8.412, 14.56], [2.254, 7.211, 16.42], [6.604, 2.317, 15.167], [9.889, 1.62, 12.631], [5.961, 6.252, 17.92], [4.722, 9.922, 18.499], [9.452, 6.938, 15.819], [3.657, 5.761, 13.989], [8.424, 2.766, 12.864], [2.7, 6.335, 17.733], [3.306, 2.223, 12.874], [9.352, 8.495, 17.562], [7.921, 10.235, 15.653]]}, "structure_after_r2SCAN": {"cell_angstrom": [10.5, 10.5, 29.0], "elements": "Si O Si O O O O O O Si O O O O Si Si O Si O Si O O O O Si O Si Si O O Si O O Si Si Si O O O Si O Si O O O Si Si Si Si O O O O O O O O O O O Si Si O O Si O O Si O O O O Hf O O O O O O O O O O O Hf Hf Hf O Hf O O O O O Hf Hf O O Hf O Hf O O O Hf O O O O Hf Hf O O Hf O O O O Hf Hf O O Hf Hf O O Hf O O Hf O O O Hf Hf O O O Hf O Hf O Hf O O O Nb O O Be O Nb O O Be O Be O Be Nb Nb O O O O O", "tags": "1110101011001010111000011000011000001001101011011110011011100010000111001111212221121112122211122121222212112221222121112112111221111221122122221111111111111111111111", "positions_angstrom": [[3.108, 8.212, 11.868], [0.246, 1.355, 10.836], [9.745, 10.28, 14.553], [9.895, 1.526, 6.355], [5.968, 3.187, 12.389], [2.95, 8.216, 5.633], [4.013, 6.92, 12.197], [3.954, 6.67, 9.058], [5.081, 0.796, 11.601], [5.009, 10.187, 12.796], [7.539, 0.433, 5.586], [5.524, 9.154, 5.558], [1.558, 7.688, 11.882], [8.316, 4.594, 7.998], [6.926, 8.815, 10.974], [4.426, 3.384, 8.881], [3.037, 7.075, 14.759], [7.243, 4.488, 9.176], [2.307, 2.869, 15.164], [0.412, 2.685, 6.898], [1.203, 8.597, 7.544], [1.874, 0.763, 8.522], [1.94, 2.366, 6.482], [7.477, 5.881, 9.946], [8.325, 6.219, 11.297], [10.326, 4.081, 6.333], [7.068, 9.426, 6.028], [8.041, 10.284, 8.628], [0.317, 2.795, 8.527], [5.899, 8.212, 9.88], [2.254, 3.106, 13.566], [9.375, 7.399, 7.578], [2.1, 6.208, 7.127], [9.219, 7.242, 5.961], [4.06, 9.236, 6.287], [2.875, 1.327, 7.332], [0.808, 2.82, 12.99], [3.12, 4.274, 8.552], [8.546, 5.795, 5.636], [7.487, 3.516, 11.908], [3.555, 9.437, 12.856], [1.636, 7.568, 6.354], [8.031, 7.772, 11.508], [5.764, 4.244, 8.527], [7.563, 3.338, 10.289], [4.688, 2.336, 11.843], [8.265, 1.59, 6.463], [4.413, 8.186, 9.282], [0.67, 6.953, 10.747], [4.315, 2.998, 10.422], [7.67, 10.044, 10.168], [0.289, 7.352, 5.428], [3.415, 0.221, 6.288], [9.939, 6.048, 11.278], [3.386, 8.814, 10.361], [9.588, 9.929, 8.292], [7.78, 5.095, 12.353], [2.863, 4.614, 13.344], [6.167, 9.173, 12.328], [7.849, 1.303, 8.042], [10.303, 8.498, 8.342], [2.657, 5.803, 8.602], [1.52, 6.012, 9.732], [7.112, 9.356, 7.66], [8.732, 4.411, 6.454], [4.313, 8.902, 7.839], [8.168, 8.371, 5.427], [0.78, 1.55, 9.426], [9.722, 0.541, 13.191], [10.506, 8.146, 9.872], [4.19, 2.051, 7.978], [7.878, 3.098, 5.962], [0.961, 2.194, 16.4], [5.043, 10.821, 16.774], [1.051, 3.137, 18.2], [3.066, 9.059, 16.532], [1.325, 4.633, 23.39], [4.944, 1.149, 19.415], [4.827, 4.634, 23.391], [1.326, 9.883, 23.391], [10.078, 2.224, 21.381], [7.633, 5.015, 15.98], [1.289, 6.408, 19.772], [8.327, 9.882, 23.39], [8.49, 10.176, 18.07], [4.605, 5.233, 17.856], [6.491, 7.875, 19.315], [4.828, 9.882, 23.391], [2.992, 7.647, 19.304], [6.578, 10.199, 21.571], [6.575, 2.226, 21.382], [10.078, 10.199, 21.57], [8.478, 8.741, 19.528], [4.83, 5.403, 15.814], [8.676, 3.982, 14.621], [3.076, 8.732, 22.962], [4.824, 7.442, 23.328], [8.06, 7.647, 15.758], [10.078, 3.482, 22.964], [10.167, 0.892, 17.794], [4.827, 6.067, 21.861], [8.329, 4.633, 23.392], [8.329, 7.44, 23.331], [4.828, 2.192, 23.338], [10.123, 7.485, 19.137], [3.077, 4.951, 21.572], [7.251, 1.425, 17.487], [0.522, 10.797, 15.481], [10.078, 4.946, 21.568], [6.577, 3.482, 22.964], [10.078, 8.731, 22.962], [8.359, 0.997, 19.747], [1.327, 7.44, 23.335], [4.828, 0.82, 21.865], [3.071, 7.478, 21.377], [4.582, 8.947, 19.194], [1.328, 2.192, 23.337], [3.606, 3.693, 18.451], [8.035, 5.117, 18.008], [1.262, 9.685, 17.13], [3.079, 2.23, 21.383], [9.76, 3.025, 15.816], [10.184, 2.216, 19.295], [3.077, 3.484, 22.966], [2.361, 0.948, 17.435], [1.364, 8.837, 18.981], [2.974, 1.973, 19.034], [6.578, 4.95, 21.573], [6.578, 7.475, 21.379], [6.767, 2.325, 19.199], [8.244, 6.261, 19.701], [1.332, 1.134, 19.876], [8.605, 3.484, 19.032], [8.328, 0.817, 21.864], [1.327, 6.069, 21.861], [5.464, 0.301, 14.207], [4.772, 6.332, 19.702], [8.327, 2.19, 23.333], [1.329, 0.819, 21.864], [9.692, 6.233, 17.522], [8.329, 6.066, 21.862], [10.08, 7.475, 21.379], [6.577, 8.732, 22.961], [3.078, 10.203, 21.574], [1.142, 7.654, 16.3], [6.246, 4.043, 18.395], [6.4, 6.846, 15.603], [5.402, 8.362, 15.732], [6.614, 9.507, 18.135], [4.458, 9.52, 16.163], [9.888, 5.667, 14.593], [6.625, 0.951, 15.648], [6.01, 6.37, 13.835], [9.962, 8.674, 14.424], [2.719, 7.52, 16.252], [6.969, 2.577, 15.004], [10.208, 1.821, 12.48], [6.441, 6.577, 17.723], [5.208, 10.248, 18.354], [9.937, 7.188, 15.648], [4.069, 5.947, 13.895], [8.661, 2.825, 12.742], [3.211, 6.678, 17.557], [3.438, 2.238, 12.83], [9.825, 8.816, 17.385], [8.322, 10.499, 15.495]]}, "run_times": ["melt and quench of 2 cells with the learned potential PET-MAD, 64 runs (166 atoms): 3,505 to 8,430 s each on 4 vCPUs (AMD EPYC).", "r²SCAN relaxation, 128 runs (166 atoms): 115 to 928 s each on 16 vCPUs (AMD EPYC, Intel Xeon).", "HSE06 single point, 4 runs (166 atoms): 408 to 660 s each on 16 vCPUs (AMD EPYC, Intel Xeon)."]}